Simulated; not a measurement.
{"formula": "Mg2ScNbO6", "space_group": "R3", "property": "Pockels effect", "method": {"name": "r²SCAN perturbation theory for χ⁽²⁾, the Raman tensors, the Born charges and the vibrations at Γ, in a clamped cell at 0 K and at low optical frequency", "program": "The DFT code, with our own scripts for combining those by Veithen, Gonze and Ghosez's formula", "known_error": "In our tests on ten bulk crystals with gaps over 1.5 eV in r²SCAN, a main entry was typically 16% from the measured one and 0.6 to 1.3 times it, but three or four times off against films of AlN and GaN, and other entries were rougher."}, "notes": ["r is in Voigt's notation, with x along a and z along c. Symmetry gives the entries that aren't listed, and all change sign in the inverted crystal.", "Each largest value is over all polarisations of the light and directions of the field. The field's sense, which isn't given, is the one that makes r positive, and its parts' signs follow that.", "A field E changes the refractive index n by −n³rE/2.", "The remaining notes are on the crystal's structure and ground state.", "In a wide-gap oxide of Ti, V, Nb, Ta, Mo or W, the gap in r²SCAN is typically 0 to 15% below the measured edge of absorption, by our tests."], "structure": {"cell": {"a": 5.201, "c": 14.048}, "sites": [["Mg", "3a", 0, 0, 0], ["Mg", "3a", 0, 0, 0.4969], ["Sc", "3a", 0, 0, 0.7118], ["Nb", "3a", 0, 0, 0.2074], ["O", "9b", 0.0324, 0.3447, 0.2696], ["O", "9b", 0.0401, 0.6702, 0.7735]], "relaxed_in": "r²SCAN", "starting_structure": "a calculated one from the Alexandria database"}, "values": {"largest_r_pm_per_V": 13.3, "largest_n3r_pm_per_V": 110, "largest_n3r_over_the_permittivity_along_the_field_pm_per_V": 5.64, "of_the_largest_r": {"light_polarised": "along c", "field": "along c", "electrons_part_pm_per_V": 2.38, "ions_part_pm_per_V": 11.0, "clamped_permittivity_along_the_field": 19.5, "vibrations_that_give_most": [{"frequency_cm-1": 259, "part_pm_per_V": 7.55, "kinetic_energy": "45% on O and 43% on Sc"}, {"frequency_cm-1": 548, "part_pm_per_V": 1.15, "kinetic_energy": "97% on O"}]}, "r_pm_per_V": {"r33": 13.3, "r51": 2.71, "r22": -2.1, "r13": 1.69, "r11": 1.06, "r41": 0.24}, "electrons_parts_pm_per_V": {"r33": 2.38, "r51": 0.05, "r22": -0.55, "r13": 0.05, "r11": 0.19, "r41": 0.0}, "ions_parts_pm_per_V": {"r33": 11.0, "r51": 2.66, "r22": -1.54, "r13": 1.64, "r11": 0.87, "r41": 0.24}, "refractive_indices_for_light_polarised": {"across c": 2.062, "along c": 2.02}}, "ground_state": {"method": "r²SCAN", "program": "dft", "energy_above_hull_meV_per_atom": 21, "magnetic_order": "none"}, "notes_on_the_results": {"notes": ["The electrons' response keeps r²SCAN's own gap, which is about 4.4 eV on its k-mesh, though a mesh can miss the band edges. The cell is clamped, as above its acoustic resonances, so the part that a piezoelectric strain adds is left out.", "The product n³r is largest for about the same light and field as r.", "The ratio of n³r to the clamped permittivity along the field is largest for about the same light and field as r."]}, "run_times": {"this_property": ["r²SCAN DFPT Raman tensors and χ⁽²⁾ with their ground state (10 atoms, 3×3×3 k-mesh, 4×4×4 k-mesh for the density and further k-points of its own for the field's response): 18 s on 16 vCPUs (AMD EPYC).", "r²SCAN DFPT Γ-point phonons, permittivity and Born charges with their ground state (10 atoms, 98 k-points, further k-points of its own for the field's response): 10 s on 16 vCPUs (AMD EPYC).", "Together these used 7.5 vCPU-minutes."]}}